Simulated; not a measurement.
{"formula": "Zr6Co5Cu", "space_group": "Immm", "property": "magnetic ground state among collinear orders", "method": {"name": "r²SCAN", "program": "dft", "known_error": "On metals of V to Ni other than oxides and halides in our tests, it told rightly whether a magnet has a net moment or is an antiferromagnet in 82 of 96, made strong magnets' net moments 14% too large on average, and gave moments to 13 of 22 that have no magnetic order. Its competing phases and elements may have used any of our builds. Put on one zero, their energies agreed within 0.13 meV per atom in nine of ten, but about one magnetic run in fifty ended in another state."}, "notes": ["The moments are spins alone, and a site's is that within a sphere whose radius is about 0.4 of its atom's shortest bond.", "A label such as Zr1 counts that element's sites, in the structure's order.", "The polarisation is averaged over about 0.1 eV.", "Moments that are too large can reverse the polarisation's sign, as they do in iron.", "r²SCAN puts the magnetic metals Cr, Fe and Co too low in energy beside many of their compounds, so one that has been made can seem unstable, most of all where that element is among its competing phases.", "In our tests r²SCAN made most magnetic metals' net moments too large, a few by over half. A weak moment can be several times too large, and even a large one may not be real."], "caution": "Some of these results are doubtful; see the notes after them.", "structure": {"cell": {"a": 4.554, "b": 6.435, "c": 13.659}, "sites": [["Zr", "4g", 0, 0.2477, 0], ["Zr", "8l", 0, 0.2509, 0.3324], ["Co", "2b", 0, 0.5, 0.5], ["Co", "4i", 0, 0, 0.1665], ["Co", "4j", 0.5, 0, 0.3337], ["Cu", "2c", 0.5, 0.5, 0]], "relaxed_in": "r²SCAN", "starting_structure": "a guess, made by putting other elements into a known structure and scaling its cell"}, "values": {"magnetic_order": "ferromagnetic", "kind_of_order_is_decided_in_this_method": true, "net_moment_μB_per_formula_unit": 4.36, "magnetisation_T": 0.25, "site_moments_μB": {"Zr1": -0.26, "Zr2": -0.23, "Co1": 1.51, "Co2": 1.53, "Co3": 1.51, "Cu": -0.08}, "spin_polarisation_at_fermi_level_percent": 49, "list_of_orders": [{"order": "parallel spins", "energy_meV_per_magnetic_atom": 0}, {"order": "spins opposed in none of the Co1–Co2 pairs at 3.22 Å, 1/4 of the Co2–Co3 pairs at 3.22 Å and 2/7 of the Co3–Co3 pairs at 4.55 Å", "energy_meV_per_magnetic_atom": 15.7}, {"order": "spins opposed in none of the Co1–Co2 pairs at 3.22 Å, 1/4 of the Co2–Co3 pairs at 3.22 Å and 3/7 of the Co3–Co3 pairs at 4.55 Å", "energy_meV_per_magnetic_atom": 28}, {"order": "spins opposed in all of the Co1–Co2 pairs at 3.22 Å, none of the Co2–Co3 pairs at 3.22 Å and none of the Co3–Co3 pairs at 4.55 Å", "energy_meV_per_magnetic_atom": 59}]}, "ground_state": {"method": "r²SCAN", "program": "dft", "energy_above_hull_meV_per_atom": 18}, "notes_on_the_results": {"notes": ["By their coarse meshes of k-points, the list's energies can be several meV off.", "The opposed moments on Zr are too small to count in the order's name, and over 0.5 μB they would make it ferrimagnetic.", "This is the lowest state found from 23 collinear starts. The list's distances and energies, per Co, are from rougher runs with fewer k-points, on the structure relaxed from parallel spins. With the two compared states relaxed and with the full k-points, the best other state of short period (spins opposed in none of the Co1–Co2 pairs at 3.22 Å, 1/4 of Co2–Co3 at 3.22 Å and 3/7 of Co3–Co3 at 4.55 Å) lies 22 meV per Co higher. An order that turns over less often, as with two layers up and two down, or unevenly, as with one spin in four, lies closer to parallel spins, at +10.5 meV per Co with the full k-points, but isn't counted as the best other state. The list leaves out further states, from +48 up."]}}